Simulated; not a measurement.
{"formula": "TiO2", "space_group": "P4_2/mnm", "property": "point defect", "of": {"defect": "C on Ti's site"}, "method": {"name": "r²SCAN supercell at one k-point, searched from several starting structures in PBEsol, relaxed in VASP, given its energies by single points in our DFT code, corrected for its size, and set against HSE06's band edges, with VASP's changes of energy in a larger supercell of 192 atoms", "program": "VASP 6.6.1 for the supercells' structures, with our DFT code for their energies, our DFT code for the band edges and the permittivity, and pydefect 0.10.1 for the correction", "known_error": "This sort of defect wasn't checked systematically, but donors' levels deeper than 0.1 eV were 0.4 eV from measured ones on average, and anion vacancies' 0.6 eV; formation energies were 0.5 eV off for Schottky and Frenkel pairs, nearly all in halides, and a like calculation of neutral oxygen vacancies was 0.8 eV off; those tests had no larger supercell. All those tests but the oxygen vacancies' had VASP's energies for the supercells, and not our DFT code's. The cells weren't relaxed again in our DFT code, which would usually change the energies only slightly."}, "notes": ["Charges from +4 to −2 were calculated, in a supercell of 78 atoms whose images lie 9.7 Å apart. There, at one mean-value k-point, away from Γ, VASP relaxed 36 defect structures with PBEsol, and then, with r²SCAN, the best at each charge that the defect held. A relaxation stops, often at its first step in the second functional, once it is predicted to gain under 4 meV more in the first or 8 meV in the second, and that gain is counted. One that runs out of steps may have up to 50 meV left. The size correction (after Kumagai and Oba) uses a static permittivity of over 200.", "An electron that might trap itself beside it wasn't sought. This C has no valence electron left to give once the defect's charge is 0, so at +4 the further holes are on the host's atoms. Only the nearest neighbours are listed, so longer bonds may be left out. In such a compound of Ti, HSE06's gap may be too wide as well as too narrow, and the levels' depths err with it. The edges' error also passes into the formation energies of charged states, and of those with a shallow or localised carrier.", "The remaining notes are on the crystal's structure and ground state.", "A real form can lie above another if it is made at high pressure or temperature. DFT can also misrank two forms, as r²SCAN puts rutile above anatase, and hcp Co above bcc.", "The gap in r²SCAN is typically 20 to 30% too narrow, by our tests."], "caution": "Some of these results are doubtful; see the notes after them.", "values": {"host_band_gap_eV": 3.38, "stable_charges": [4, 0], "transition_levels": [{"charges": "+4/0", "above_valence_band_eV": 0.7, "below_conduction_band_eV": 2.68}], "formation_energy_with_fermi_level_at_valence_band_top_eV": {"+4": -1.49, "+3": -0.23, "0": 1.31}, "formation_energy_with_fermi_level_in_mid_gap_eV": 1.31, "growth_for_these_energies": {"favours_the_defect": "most", "chemical_potentials_from_elements_at_0_K_eV": {"C": -1.89, "Ti": -7.74}, "in_equilibrium_with": ["solid CO₂ from the Materials Project"]}}, "structure": {"cell": {"a": 4.597, "c": 2.954}, "sites": [["Ti", "2a", 0, 0, 0], ["O", "4f", 0.3046, 0.3046, 0]], "relaxed_in": "r²SCAN", "starting_structure": "a measured one from the Crystallography Open Database"}, "ground_state": {"method": "r²SCAN", "program": "our DFT code", "energy_above_hull_meV_per_atom": 14, "magnetic_order": "none"}, "notes_on_the_results": {"notes": ["Aligned by the mean electrostatic potential, HSE06's valence-band top lies 0.62 eV below r²SCAN's, and its conduction-band bottom 0.57 eV above r²SCAN's, whose gap is 2.19 eV with the supercell's settings. Unless it is said below, a deep level stays put while those edges move, so its depth changes by that edge's shift.", "The formation energies and levels are from single points in our DFT code with r²SCAN, at the same k-point, on the structures that VASP relaxed: the perfect cell's and the defect's at charges of +4, +3, +2, 0 and −2, and also as the trapped hole distorts it. The elements' energies are our DFT code's too, as the chemical potentials are. The structures, the spins, the orbitals that decide which states count and the changes in the larger supercell are VASP's. So are r²SCAN's own gap and band edges above.", "With r²SCAN, VASP also relaxed the states that are stable or nearly so in a larger supercell, of 192 atoms whose images lie 13.0 Å apart, and corrected them likewise. That changed their energies by +0.55 eV at +4, +0.28 eV at +3, +0.33 eV at +2 and −0.05 eV at 0. The results include those changes, while the structures and any other state's energy are the first cell's. Counting from the valence-band top, the first cell alone gave (+4/0) at 0.85 eV. A still larger cell might move (+4/0) by up to as much again, either way.", "The level (+4/0) takes more than one electron at once (negative U), and there the charge +3 lies 0.56 eV higher, +2 lies 1.36 eV higher and +1 lies 0.68 eV higher with its hole self-trapped (and its self-interaction taken out).", "At a charge of 0, it has 3 O at 1.30 Å, where Ti had 6 O at 1.95 to 1.98 Å (of which 3 O are now 2.86 to 2.91 Å away), and lies 1.1 Å off the site. At a charge of +4, it has 3 O at 1.30 Å, where Ti had 6 O at 1.95 to 1.98 Å (of which 3 O are now 2.23 to 2.84 Å away), and lies 1.1 Å off the site, and one O atom has moved 1.8 Å off its site, and two O have formed a bond of 1.41 Å.", "These further numbers aren't settled. The distortion that traps the hole costs 0.75 eV, so that its light would peak at 2.61 eV.", "With the Fermi level at the valence-band top, the formation energy is 1.27 eV at a charge of +2, 1.29 eV at +1 and 9.36 eV at −2. By these runs those charges are never stable, and in a larger cell the defect may not keep −2.", "O₂ is taken as no richer than at 1000 K and 1 bar, and all else is at 0 K. With the Fermi level less than 0.37 eV above the valence-band top its energy is below zero, so it would form until it had pushed the Fermi level back.", "The functionals r²SCAN, HSE06 and DD-RSH-CAM agree that this defect can turn positive (a donor level), and that it is stable at a charge of +4 and 0. A level counts here however deep it is, and needn't dope the crystal. The one level that can be compared is (+4/0): r²SCAN, HSE06 and DD-RSH-CAM put it 21%, 26% and 31% of the way up their gaps, and differ by 10% of the gap. These results aren't independent: each hybrid starts from r²SCAN's structures and spins and tries no other charge, and r²SCAN takes HSE06's band edges. The programs differ too, since r²SCAN's energies are our DFT code's and a hybrid's are VASP's, which can account for part of any disagreement. In r²SCAN, the two programs put this defect's levels up to 0.03 eV apart, or 0.9% of the gap.", "The remaining notes are on the crystal's structure and ground state.", "The crystal lies 14 meV per atom above another structure of this formula, a measured one (COD 7206075) in space group I4_1/amd."]}, "run_times": {"this_property": ["Our DFT code, r²SCAN single point, 8 runs: from 5 s (6 atoms, 144 k-points) to 66 s (78 atoms, 1 k-point) on 4 vCPUs, summing to 3.7 min.", "Our DFT code, HSE06 single point with band energies (6 atoms, 200 k-points, bands at 3 k-points): 17 s on 16 vCPUs (AMD EPYC).", "Our DFT code, r²SCAN single point with band energies, 2 runs (6 atoms, 490 k-points): 5 s (bands at 23 k-points) and 9 s (bands at 4 k-points) on 4 vCPUs (Intel Xeon).", "Our DFT code, r²SCAN DFPT Γ-point phonons, permittivity and Born charges with their ground state (6 atoms, 216 k-points, further k-points of its own for the field's response): 23 s on 4 vCPUs (AMD EPYC).", "Our DFT code, r²SCAN DFPT Γ-point phonons with their ground state (6 atoms, 882 k-points): 14 s on 16 vCPUs (AMD EPYC).", "pydefect, finite-size charge corrections, 50 runs: 1 to 4 s each on 4 vCPUs, summing to 1.9 min.", "Its runs, timed or not, include those on the perfect crystal, and any on an element, but not those behind its hull of competing phases."]}}